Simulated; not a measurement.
{"material": "amorphous Si₀.₇Sc₀.₃O₁.₈₅ on 4H-SiC", "family": "amorphous insulators on GaN and silicon carbide", "design": {"channel": "4H-SiC", "host": "Si", "guest": "Sc", "share": 0.3, "nitrogen": 0}, "what": "one periodic stack of amorphous Si₀.₇Sc₀.₃O₁.₈₅ and 4H-SiC(0001), with two interfaces", "formula": "Sc12C120H24O86Si148", "method": "Quenched from the melt with the learned potential PET-MAD, and partly relaxed in r²SCAN with the channel's inner planes held. The barriers use this stack's line-up, HSE06 edges for the channel, and dielectric-dependent PBE0 edges for the vibrating glass. The channel is two mirrored halves, whose backs are capped with hydrogen and face each other across a gap.", "check_against_measurements": {"summary": "Barriers for holes were compared with 18 photoemission values from three groups, mostly of simple oxides on GaN. A change of insulator within one group's values was 0.63 eV off, against 1.03 eV for predicting no change, but among the metal oxides alone it was hardly better than predicting no change. Barriers for electrons failed the same check (1.6 eV off, no better than no change), and oxynitrides, the interface's own dipole and the other properties are unchecked.", "properties": {"barrier for holes": {"bar": "missed, with an error in a change of 0.63 eV, where 0.5 was allowed and predicting no change gives 1.03", "least_change_taken_as_resolved": "0.65 eV"}}, "failed": {"barrier for electrons": "an error in a change of 1.63 eV, against a bar of 0.50 and 1.60 for predicting no change"}}, "known_limit": "Against 12 measured cases on GaN and SiC, ten of this method's conduction edges were within about 0.8 eV, as often high as low. MgO's was about 3 eV too low, and that of an oxide of Al and Ti 1.5 eV too high. So a change in the barrier for electrons between insulators was no better than predicting none.", "caveats": ["By our own rule, a cell is partly crystallised if its cations' strongest Bragg peak is over half a perfect crystal's. Glassy ones have 0.15 to 0.4 of it, and some lie between.", "The hybrid's gaps of these glasses can miss those of real films by about 2 eV either way. Silica's is 9.9 eV against a measured 8.9 (Afanas'ev and Stesmans, 2000), and MgO's barriers on GaN are 2.3 eV for holes and 0.1 for electrons, against a measured 1.2 and 2.8 (Supardan and colleagues, 2019)."], "against_photoemission": "This very pair wasn't compared. In the check's SiO₂ on 4H-SiC, the insulator's conduction edge over the channel's valence edge is 0.13 eV above one group's measured value, and the barrier for holes is 0.88 eV above one group's measured value. This design may miss by another amount.", "quench_ps": 13.8, "partly_crystallised": false, "strongest_bragg_peak_of_the_cations": 0.217, "barriers_ev": {"electrons": 2.021, "holes": 3.096}, "r2scan_gap_at_one_k_point_ev": 3.042, "largest_force_left_ev_angstrom": 0.036, "structure_from_learned_potential": {"lattice_angstrom": [[9.228, 5.328, 0.0], [-9.228, 5.328, 0.0], [0.0, 0.0, 47.679]], "sites_fractional": [["Si", 0.9999, 0.5038, 0.5744], ["Si", 0.1639, 0.8327, 0.5755], ["Si", 0.9997, 0.0044, 0.576], ["Si", 0.174, 0.341, 0.5769], ["Si", 0.3296, 0.6643, 0.5756], ["Si", 0.338, 0.1697, 0.5768], ["Si", 0.5002, 0.4989, 0.5749], ["Si", 0.6616, 0.8246, 0.5717], ["Si", 0.5122, 0.9975, 0.5749], ["Si", 0.6661, 0.3331, 0.574], ["Si", 0.8317, 0.6658, 0.5728], ["Si", 0.8398, 0.1709, 0.5733], ["C", 0.1653, 0.6691, 0.5616], ["C", 0.3379, 0.9995, 0.5648], ["C", 0.169, 0.1691, 0.5634], ["C", 0.3355, 0.5025, 0.5615], ["C", 0.4968, 0.8295, 0.5606], ["C", 0.499, 0.3319, 0.5612], ["C", 0.6667, 0.6626, 0.5602], ["C", 0.8323, 0.9985, 0.5615], ["C", 0.6704, 0.1671, 0.5611], ["C", 0.8337, 0.4999, 0.5609], ["C", 0.0009, 0.8378, 0.562], ["C", 0.006, 0.3396, 0.5621], ["Si", 0.1663, 0.6671, 0.522], ["Si", 0.3342, 0.9998, 0.5229], ["Si", 0.1675, 0.1676, 0.5229], ["Si", 0.3334, 0.5002, 0.5223], ["Si", 0.4987, 0.8325, 0.5215], ["Si", 0.499, 0.3328, 0.522], ["Si", 0.6662, 0.6653, 0.5212], ["Si", 0.8336, 0.9998, 0.5218], ["Si", 0.667, 0.1664, 0.5217], ["Si", 0.8334, 0.4997, 0.5216], ["Si", 0.0004, 0.8347, 0.522], ["Si", 0.0017, 0.3352, 0.5221], ["C", 0.1667, 0.5, 0.5089], ["C", 0.3333, 0.8333, 0.5089], ["C", 0.1667, 1.0, 0.5089], ["C", 0.3333, 0.3333, 0.5089], ["C", 0.5, 0.6667, 0.5089], ["C", 0.5, 0.1667, 0.5089], ["C", 0.6667, 0.5, 0.5089], ["C", 0.8333, 0.8333, 0.5089], ["C", 0.6667, 1.0, 0.5089], ["C", 0.8333, 0.3333, 0.5089], ["C", 0.0, 0.6667, 0.5089], ["C", 0.0, 0.1667, 0.5089], ["Si", 0.1667, 0.5, 0.4691], ["Si", 0.3333, 0.8333, 0.4691], ["Si", 0.1667, 1.0, 0.4691], ["Si", 0.3333, 0.3333, 0.4691], ["Si", 0.5, 0.6667, 0.4691], ["Si", 0.5, 0.1667, 0.4691], ["Si", 0.6667, 0.5, 0.4691], ["Si", 0.8333, 0.8333, 0.4691], ["Si", 0.6667, 1.0, 0.4691], ["Si", 0.8333, 0.3333, 0.4691], ["Si", 0.0, 0.6667, 0.4691], ["Si", 0.0, 0.1667, 0.4691], ["C", 0.1667, 0.6667, 0.4559], ["C", 0.3333, 0.0, 0.4559], ["C", 0.1667, 0.1667, 0.4559], ["C", 0.3333, 0.5, 0.4559], ["C", 0.5, 0.8333, 0.4559], ["C", 0.5, 0.3333, 0.4559], ["C", 0.6667, 0.6667, 0.4559], ["C", 0.8333, 0.0, 0.4559], ["C", 0.6667, 0.1667, 0.4559], ["C", 0.8333, 0.5, 0.4559], ["C", 0.0, 0.8333, 0.4559], ["C", 0.0, 0.3333, 0.4559], ["Si", 0.1667, 0.6667, 0.4163], ["Si", 0.3333, 0.0, 0.4163], ["Si", 0.1667, 0.1667, 0.4163], ["Si", 0.3333, 0.5, 0.4163], ["Si", 0.5, 0.8333, 0.4163], ["Si", 0.5, 0.3333, 0.4163], ["Si", 0.6667, 0.6667, 0.4163], ["Si", 0.8333, 0.0, 0.4163], ["Si", 0.6667, 0.1667, 0.4163], ["Si", 0.8333, 0.5, 0.4163], ["Si", 0.0, 0.8333, 0.4163], ["Si", 0.0, 0.3333, 0.4163], ["C", 1.0, 0.5, 0.4032], ["C", 0.1667, 0.8333, 0.4032], ["C", 0.0, 0.0, 0.4032], ["C", 0.1667, 0.3333, 0.4032], ["C", 0.3333, 0.6667, 0.4032], ["C", 0.3333, 0.1667, 0.4032], ["C", 0.5, 0.5, 0.4032], ["C", 0.6667, 0.8333, 0.4032], ["C", 0.5, 1.0, 0.4032], ["C", 0.6667, 0.3333, 0.4032], ["C", 0.8333, 0.6667, 0.4032], ["C", 0.8333, 0.1667, 0.4032], ["Si", 1.0, 0.5, 0.3635], ["Si", 0.1667, 0.8333, 0.3635], ["Si", 0.0, 0.0, 0.3635], ["Si", 0.1667, 0.3333, 0.3635], ["Si", 0.3333, 0.6667, 0.3635], ["Si", 0.3333, 0.1667, 0.3635], ["Si", 0.5, 0.5, 0.3635], ["Si", 0.6667, 0.8333, 0.3635], ["Si", 0.5, 1.0, 0.3635], ["Si", 0.6667, 0.3333, 0.3635], ["Si", 0.8333, 0.6667, 0.3635], ["Si", 0.8333, 0.1667, 0.3635], ["C", 0.1667, 0.6667, 0.3503], ["C", 0.3333, 0.0, 0.3503], ["C", 0.1667, 0.1667, 0.3503], ["C", 0.3333, 0.5, 0.3503], ["C", 0.5, 0.8333, 0.3503], ["C", 0.5, 0.3333, 0.3503], ["C", 0.6667, 0.6667, 0.3503], ["C", 0.8333, 0.0, 0.3503], ["C", 0.6667, 0.1667, 0.3503], ["C", 0.8333, 0.5, 0.3503], ["C", 0.0, 0.8333, 0.3503], ["C", 0.0, 0.3333, 0.3503], ["H", 0.1667, 0.6667, 0.3279], ["H", 0.3333, 0.0, 0.3279], ["H", 0.1667, 0.1667, 0.3279], ["H", 0.3333, 0.5, 0.3279], ["H", 0.5, 0.8333, 0.3279], ["H", 0.5, 0.3333, 0.3279], ["H", 0.6667, 0.6667, 0.3279], ["H", 0.8333, 0.0, 0.3279], ["H", 0.6667, 0.1667, 0.3279], ["H", 0.8333, 0.5, 0.3279], ["H", 0.0, 0.8333, 0.3279], ["H", 0.0, 0.3333, 0.3279], ["Si", 0.9979, 0.5003, 0.0009], ["Si", 0.1705, 0.8427, 0.0021], ["Si", 0.9996, 0.0057, 0.0001], ["Si", 0.1673, 0.34, 0.9994], ["Si", 0.3298, 0.6696, 0.9998], ["Si", 0.3311, 0.1723, 0.9998], ["Si", 0.5026, 0.5108, 0.9976], ["Si", 0.6686, 0.8364, 0.999], ["Si", 0.5, 0.0021, 0.0006], ["Si", 0.662, 0.3349, 0.0005], ["Si", 0.8449, 0.6739, 0.9987], ["Si", 0.8311, 0.1705, 0.0004], ["C", 0.1642, 0.6699, 0.0134], ["C", 0.3359, 0.0069, 0.014], ["C", 0.1658, 0.1725, 0.013], ["C", 0.335, 0.5046, 0.0123], ["C", 0.5003, 0.8339, 0.0125], ["C", 0.4987, 0.3413, 0.0122], ["C", 0.673, 0.671, 0.0114], ["C", 0.831, 0.0031, 0.0128], ["C", 0.6661, 0.1703, 0.0137], ["C", 0.8321, 0.5024, 0.0126], ["C", 0.0016, 0.8396, 0.0137], ["C", 1.0, 0.3356, 0.0136], ["Si", 0.1663, 0.667, 0.053], ["Si", 0.3339, 0.0014, 0.0531], ["Si", 0.1666, 0.1679, 0.0526], ["Si", 0.3339, 0.5004, 0.0523], ["Si", 0.5002, 0.8333, 0.0525], ["Si", 0.4995, 0.3352, 0.0523], ["Si", 0.6679, 0.6671, 0.0521], ["Si", 0.8325, 0.0004, 0.0526], ["Si", 0.6666, 0.1672, 0.053], ["Si", 0.833, 0.5006, 0.0527], ["Si", 0.9998, 0.8342, 0.053], ["Si", 0.0001, 0.3335, 0.053], ["C", 0.1667, 0.5, 0.0659], ["C", 0.3333, 0.8333, 0.0659], ["C", 0.1667, 1.0, 0.0659], ["C", 0.3333, 0.3333, 0.0659], ["C", 0.5, 0.6667, 0.0659], ["C", 0.5, 0.1667, 0.0659], ["C", 0.6667, 0.5, 0.0659], ["C", 0.8333, 0.8333, 0.0659], ["C", 0.6667, 1.0, 0.0659], ["C", 0.8333, 0.3333, 0.0659], ["C", 0.0, 0.6667, 0.0659], ["C", 0.0, 0.1667, 0.0659], ["Si", 0.1667, 0.5, 0.1056], ["Si", 0.3333, 0.8333, 0.1056], ["Si", 0.1667, 1.0, 0.1056], ["Si", 0.3333, 0.3333, 0.1056], ["Si", 0.5, 0.6667, 0.1056], ["Si", 0.5, 0.1667, 0.1056], ["Si", 0.6667, 0.5, 0.1056], ["Si", 0.8333, 0.8333, 0.1056], ["Si", 0.6667, 1.0, 0.1056], ["Si", 0.8333, 0.3333, 0.1056], ["Si", 0.0, 0.6667, 0.1056], ["Si", 0.0, 0.1667, 0.1056], ["C", 0.1667, 0.6667, 0.1188], ["C", 0.3333, 0.0, 0.1188], ["C", 0.1667, 0.1667, 0.1188], ["C", 0.3333, 0.5, 0.1188], ["C", 0.5, 0.8333, 0.1188], ["C", 0.5, 0.3333, 0.1188], ["C", 0.6667, 0.6667, 0.1188], ["C", 0.8333, 0.0, 0.1188], ["C", 0.6667, 0.1667, 0.1188], ["C", 0.8333, 0.5, 0.1188], ["C", 0.0, 0.8333, 0.1188], ["C", 0.0, 0.3333, 0.1188], ["Si", 0.1667, 0.6667, 0.1584], ["Si", 0.3333, 0.0, 0.1584], ["Si", 0.1667, 0.1667, 0.1584], ["Si", 0.3333, 0.5, 0.1584], ["Si", 0.5, 0.8333, 0.1584], ["Si", 0.5, 0.3333, 0.1584], ["Si", 0.6667, 0.6667, 0.1584], ["Si", 0.8333, 0.0, 0.1584], ["Si", 0.6667, 0.1667, 0.1584], ["Si", 0.8333, 0.5, 0.1584], ["Si", 0.0, 0.8333, 0.1584], ["Si", 0.0, 0.3333, 0.1584], ["C", 1.0, 0.5, 0.1715], ["C", 0.1667, 0.8333, 0.1715], ["C", 0.0, 0.0, 0.1715], ["C", 0.1667, 0.3333, 0.1715], ["C", 0.3333, 0.6667, 0.1715], ["C", 0.3333, 0.1667, 0.1715], ["C", 0.5, 0.5, 0.1715], ["C", 0.6667, 0.8333, 0.1715], ["C", 0.5, 1.0, 0.1715], ["C", 0.6667, 0.3333, 0.1715], ["C", 0.8333, 0.6667, 0.1715], ["C", 0.8333, 0.1667, 0.1715], ["Si", 1.0, 0.5, 0.2112], ["Si", 0.1667, 0.8333, 0.2112], ["Si", 0.0, 0.0, 0.2112], ["Si", 0.1667, 0.3333, 0.2112], ["Si", 0.3333, 0.6667, 0.2112], ["Si", 0.3333, 0.1667, 0.2112], ["Si", 0.5, 0.5, 0.2112], ["Si", 0.6667, 0.8333, 0.2112], ["Si", 0.5, 1.0, 0.2112], ["Si", 0.6667, 0.3333, 0.2112], ["Si", 0.8333, 0.6667, 0.2112], ["Si", 0.8333, 0.1667, 0.2112], ["C", 0.1667, 0.6667, 0.2245], ["C", 0.3333, 0.0, 0.2245], ["C", 0.1667, 0.1667, 0.2245], ["C", 0.3333, 0.5, 0.2245], ["C", 0.5, 0.8333, 0.2245], ["C", 0.5, 0.3333, 0.2245], ["C", 0.6667, 0.6667, 0.2245], ["C", 0.8333, 0.0, 0.2245], ["C", 0.6667, 0.1667, 0.2245], ["C", 0.8333, 0.5, 0.2245], ["C", 0.0, 0.8333, 0.2245], ["C", 0.0, 0.3333, 0.2245], ["H", 0.1667, 0.6667, 0.2469], ["H", 0.3333, 0.0, 0.2469], ["H", 0.1667, 0.1667, 0.2469], ["H", 0.3333, 0.5, 0.2469], ["H", 0.5, 0.8333, 0.2469], ["H", 0.5, 0.3333, 0.2469], ["H", 0.6667, 0.6667, 0.2469], ["H", 0.8333, 0.0, 0.2469], ["H", 0.6667, 0.1667, 0.2469], ["H", 0.8333, 0.5, 0.2469], ["H", 0.0, 0.8333, 0.2469], ["H", 0.0, 0.3333, 0.2469], ["O", 0.5477, 0.3719, 0.8266], ["O", 0.0028, 0.5311, 0.6101], ["O", 0.6624, 0.6559, 0.8084], ["O", 0.8658, 0.8785, 0.8846], ["Si", 0.9775, 0.6643, 0.6224], ["Si", 0.6513, 0.4464, 0.7445], ["O", 0.169, 0.225, 0.8307], ["O", 0.1972, 0.6647, 0.8323], ["Si", 0.8411, 0.3249, 0.6789], ["O", 0.5462, 0.3357, 0.7198], ["O", 0.186, 0.3564, 0.611], ["Si", 0.9166, 0.4132, 0.7653], ["O", 0.6214, 0.1637, 0.8194], ["Si", 0.9524, 0.3577, 0.8843], ["O", 0.8422, 0.6633, 0.6071], ["O", 0.0345, 0.7118, 0.869], ["Si", 0.9119, 0.0936, 0.6292], ["Sc", 0.178, 0.5227, 0.6395], ["Si", 0.4971, 0.8083, 0.7224], ["Si", 0.7921, 0.8209, 0.8], ["O", 0.0145, 0.436, 0.6742], ["O", 0.3082, 0.657, 0.9661], ["O", 0.6513, 0.3221, 0.9661], ["O", 0.1482, 0.9931, 0.8742], ["O", 0.5097, 0.2952, 0.6612], ["O", 0.3395, 0.6713, 0.7279], ["O", 0.9101, 0.5045, 0.8334], ["O", 0.1704, 0.8548, 0.9678], ["Si", 0.5876, 0.6893, 0.9427], ["Sc", 0.1492, 0.5852, 0.7074], ["O", 0.7038, 0.6056, 0.7323], ["O", 0.2433, 0.6956, 0.6699], ["O", 0.9698, 0.327, 0.9179], ["O", 0.6697, 0.8253, 0.9642], ["O", 0.2284, 0.1816, 0.6632], ["O", 0.468, 0.9087, 0.7001], ["O", 0.8253, 0.2148, 0.7044], ["Si", 0.7277, 0.7169, 0.8858], ["O", 0.6337, 0.7946, 0.605], ["O", 0.589, 0.975, 0.8861], ["O", 0.8586, 0.278, 0.7856], ["O", 0.1575, 0.3498, 0.9644], ["O", 0.4957, 0.808, 0.6518], ["O", 0.6111, 0.7692, 0.7073], ["Si", 0.393, 0.8514, 0.6697], ["O", 0.5959, 0.7364, 0.873], ["Si", 0.0385, 0.7674, 0.9462], ["Sc", 0.8028, 0.1728, 0.8208], ["Sc", 0.806, 0.325, 0.9419], ["O", 0.7539, 0.6025, 0.868], ["O", 0.6624, 0.3245, 0.6072], ["O", 0.1009, 0.4116, 0.8156], ["O", 0.9951, 0.0196, 0.6114], ["O", 0.0506, 0.8789, 0.921], ["Si", 0.9891, 0.749, 0.6852], ["O", 0.6388, 0.2044, 0.9164], ["O", 0.8898, 0.2368, 0.8608], ["O", 0.8344, 0.1801, 0.9655], ["Si", 0.0564, 0.539, 0.8152], ["Si", 0.512, 0.8018, 0.8907], ["O", 0.3874, 0.983, 0.6532], ["O", 0.0145, 0.3927, 0.7398], ["O", 0.3819, 0.007, 0.9083], ["O", 0.4971, 0.4912, 0.6084], ["Si", 0.8854, 0.5668, 0.8637], ["O", 0.7901, 0.4274, 0.7502], ["O", 0.0552, 0.1286, 0.9077], ["Si", 0.0276, 0.9783, 0.8967], ["Si", 0.6898, 0.6766, 0.7035], ["Sc", 0.2146, 0.0072, 0.6446], ["Si", 0.2453, 0.6011, 0.8589], ["O", 0.3083, 0.6579, 0.6091], ["O", 0.8662, 0.178, 0.6069], ["O", 0.3431, 0.1699, 0.6117], ["O", 0.09, 0.2435, 0.7072], ["O", 0.0314, 0.6746, 0.7098], ["O", 0.2603, 0.4259, 0.6649], ["O", 0.9993, 0.192, 0.6551], ["Si", 0.1419, 0.259, 0.6747], ["O", 0.5561, 0.995, 0.6094], ["O", 0.3406, 0.0874, 0.8234], ["O", 0.798, 0.833, 0.7655], ["O", 0.322, 0.5116, 0.8495], ["O", 0.1188, 0.4948, 0.8802], ["O", 0.9593, 0.657, 0.655], ["Si", 0.5049, 0.2007, 0.8323], ["O", 0.499, 0.0037, 0.9669], ["O", 0.8825, 0.097, 0.7468], ["O", 0.4868, 0.7306, 0.922], ["O", 0.5942, 0.9069, 0.7495], ["Sc", 0.1414, 0.0319, 0.8323], ["O", 0.7633, 0.9722, 0.6429], ["Si", 0.9516, 0.2296, 0.7248], ["O", 0.097, 0.6799, 0.9262], ["Sc", 0.4618, 0.1317, 0.9453], ["O", 0.8502, 0.77, 0.6907], ["O", 0.3323, 0.1762, 0.9659], ["O", 0.5242, 0.1844, 0.8665], ["Sc", 0.3803, 0.3612, 0.6378], ["O", 0.9401, 0.8826, 0.8168], ["O", 0.8556, 0.44, 0.8867], ["Sc", 0.1576, 0.5322, 0.941], ["Si", 0.2421, 0.3927, 0.8237], ["O", 0.7453, 0.2216, 0.654], ["O", 0.6889, 0.6703, 0.9189], ["O", 0.8857, 0.6857, 0.9638], ["Sc", 0.5698, 0.1789, 0.6363], ["O", 0.5673, 0.428, 0.7733], ["O", 0.1287, 0.8168, 0.6111], ["O", 0.7512, 0.9667, 0.7988], ["O", 0.5108, 0.5433, 0.9626], ["Sc", 0.0055, 0.1709, 0.944], ["Si", 0.6012, 0.3917, 0.6878], ["Si", 0.6086, 0.8905, 0.6277], ["O", 0.1171, 0.9058, 0.6769], ["Sc", 0.1902, 0.8361, 0.8931], ["O", 0.5952, 0.5402, 0.6821], ["Si", 0.7523, 0.9581, 0.7628], ["Si", 0.5381, 0.0952, 0.8919], ["O", 0.9872, 0.4869, 0.9662], ["Si", 0.5418, 0.4812, 0.8033], ["O", 0.027, 0.5621, 0.7829], ["O", 0.7655, 0.4208, 0.6872], ["O", 0.3452, 0.7438, 0.8786], ["O", 0.9945, 0.0122, 0.9664], ["O", 0.376, 0.4528, 0.8016]]}, "structure_after_r2scan": {"lattice_angstrom": [[9.228, 5.328, 0.0], [-9.228, 5.328, 0.0], [0.0, 0.0, 47.679]], "sites_fractional": [["Si", 0.9996, 0.5018, 0.5742], ["Si", 0.1636, 0.8308, 0.5755], ["Si", 0.9993, 0.0026, 0.5757], ["Si", 0.1733, 0.3392, 0.5768], ["Si", 0.3298, 0.6629, 0.5756], ["Si", 0.3377, 0.1681, 0.5769], ["Si", 0.5002, 0.4975, 0.5751], ["Si", 0.6624, 0.8239, 0.5718], ["Si", 0.5117, 0.9956, 0.5748], ["Si", 0.6662, 0.3315, 0.5742], ["Si", 0.8319, 0.6644, 0.5731], ["Si", 0.8393, 0.1689, 0.5733], ["C", 0.1654, 0.6677, 0.5616], ["C", 0.3377, 0.9978, 0.5651], ["C", 0.1689, 0.1676, 0.5634], ["C", 0.3356, 0.5011, 0.5615], ["C", 0.4972, 0.8282, 0.5606], ["C", 0.4992, 0.3308, 0.5614], ["C", 0.6669, 0.6616, 0.5604], ["C", 0.8322, 0.9972, 0.5614], ["C", 0.6703, 0.1657, 0.5612], ["C", 0.8334, 0.4985, 0.5609], ["C", 0.0008, 0.8364, 0.5621], ["C", 0.0051, 0.3376, 0.562], ["Si", 0.1664, 0.6669, 0.5221], ["Si", 0.3342, 0.9994, 0.523], ["Si", 0.1676, 0.1675, 0.5229], ["Si", 0.3336, 0.5, 0.5223], ["Si", 0.4987, 0.8321, 0.5216], ["Si", 0.4991, 0.3327, 0.5222], ["Si", 0.6663, 0.6649, 0.5214], ["Si", 0.8334, 0.9994, 0.5218], ["Si", 0.6671, 0.1662, 0.5218], ["Si", 0.8332, 0.4994, 0.5217], ["Si", 0.0003, 0.8344, 0.5221], ["Si", 0.0015, 0.3349, 0.5222], ["C", 0.1667, 0.5, 0.5089], ["C", 0.3333, 0.8333, 0.5089], ["C", 0.1667, 1.0, 0.5089], ["C", 0.3333, 0.3333, 0.5089], ["C", 0.5, 0.6667, 0.5089], ["C", 0.5, 0.1667, 0.5089], ["C", 0.6667, 0.5, 0.5089], ["C", 0.8333, 0.8333, 0.5089], ["C", 0.6667, 1.0, 0.5089], ["C", 0.8333, 0.3333, 0.5089], ["C", 0.0, 0.6667, 0.5089], ["C", 0.0, 0.1667, 0.5089], ["Si", 0.1667, 0.5, 0.4691], ["Si", 0.3333, 0.8333, 0.4691], ["Si", 0.1667, 1.0, 0.4691], ["Si", 0.3333, 0.3333, 0.4691], ["Si", 0.5, 0.6667, 0.4691], ["Si", 0.5, 0.1667, 0.4691], ["Si", 0.6667, 0.5, 0.4691], ["Si", 0.8333, 0.8333, 0.4691], ["Si", 0.6667, 1.0, 0.4691], ["Si", 0.8333, 0.3333, 0.4691], ["Si", 0.0, 0.6667, 0.4691], ["Si", 0.0, 0.1667, 0.4691], ["C", 0.1667, 0.6667, 0.4559], ["C", 0.3333, 0.0, 0.4559], ["C", 0.1667, 0.1667, 0.4559], ["C", 0.3333, 0.5, 0.4559], ["C", 0.5, 0.8333, 0.4559], ["C", 0.5, 0.3333, 0.4559], ["C", 0.6667, 0.6667, 0.4559], ["C", 0.8333, 0.0, 0.4559], ["C", 0.6667, 0.1667, 0.4559], ["C", 0.8333, 0.5, 0.4559], ["C", 0.0, 0.8333, 0.4559], ["C", 0.0, 0.3333, 0.4559], ["Si", 0.1667, 0.6667, 0.4163], ["Si", 0.3333, 0.0, 0.4163], ["Si", 0.1667, 0.1667, 0.4163], ["Si", 0.3333, 0.5, 0.4163], ["Si", 0.5, 0.8333, 0.4163], ["Si", 0.5, 0.3333, 0.4163], ["Si", 0.6667, 0.6667, 0.4163], ["Si", 0.8333, 0.0, 0.4163], ["Si", 0.6667, 0.1667, 0.4163], ["Si", 0.8333, 0.5, 0.4163], ["Si", 0.0, 0.8333, 0.4163], ["Si", 0.0, 0.3333, 0.4163], ["C", 1.0, 0.5, 0.4032], ["C", 0.1667, 0.8333, 0.4032], ["C", 0.0, 0.0, 0.4032], ["C", 0.1667, 0.3333, 0.4032], ["C", 0.3333, 0.6667, 0.4032], ["C", 0.3333, 0.1667, 0.4032], ["C", 0.5, 0.5, 0.4032], ["C", 0.6667, 0.8333, 0.4032], ["C", 0.5, 1.0, 0.4032], ["C", 0.6667, 0.3333, 0.4032], ["C", 0.8333, 0.6667, 0.4032], ["C", 0.8333, 0.1667, 0.4032], ["Si", 1.0, 0.5, 0.3635], ["Si", 0.1667, 0.8333, 0.3635], ["Si", 0.0, 0.0, 0.3635], ["Si", 0.1667, 0.3333, 0.3635], ["Si", 0.3333, 0.6667, 0.3635], ["Si", 0.3333, 0.1667, 0.3635], ["Si", 0.5, 0.5, 0.3635], ["Si", 0.6667, 0.8333, 0.3635], ["Si", 0.5, 1.0, 0.3635], ["Si", 0.6667, 0.3333, 0.3635], ["Si", 0.8333, 0.6667, 0.3635], ["Si", 0.8333, 0.1667, 0.3635], ["C", 0.1667, 0.6667, 0.3503], ["C", 0.3333, 0.0, 0.3503], ["C", 0.1667, 0.1667, 0.3503], ["C", 0.3333, 0.5, 0.3503], ["C", 0.5, 0.8333, 0.3503], ["C", 0.5, 0.3333, 0.3503], ["C", 0.6667, 0.6667, 0.3503], ["C", 0.8333, 0.0, 0.3503], ["C", 0.6667, 0.1667, 0.3503], ["C", 0.8333, 0.5, 0.3503], ["C", 0.0, 0.8333, 0.3503], ["C", 0.0, 0.3333, 0.3503], ["H", 0.1667, 0.6667, 0.3279], ["H", 0.3333, 0.0, 0.3279], ["H", 0.1667, 0.1667, 0.3279], ["H", 0.3333, 0.5, 0.3279], ["H", 0.5, 0.8333, 0.3279], ["H", 0.5, 0.3333, 0.3279], ["H", 0.6667, 0.6667, 0.3279], ["H", 0.8333, 0.0, 0.3279], ["H", 0.6667, 0.1667, 0.3279], ["H", 0.8333, 0.5, 0.3279], ["H", 0.0, 0.8333, 0.3279], ["H", 0.0, 0.3333, 0.3279], ["Si", 0.996, 0.4964, 0.001], ["Si", 0.1685, 0.8387, 0.002], ["Si", 0.9986, 0.0019, 0.0003], ["Si", 0.1657, 0.336, 0.9995], ["Si", 0.3281, 0.666, 0.9999], ["Si", 0.33, 0.1687, 0.9999], ["Si", 0.5014, 0.5067, 0.9982], ["Si", 0.6671, 0.8325, 0.999], ["Si", 0.4984, 0.9989, 0.0007], ["Si", 0.6605, 0.3312, 0.0005], ["Si", 0.8429, 0.6703, 0.9991], ["Si", 0.83, 0.1667, 0.0006], ["C", 0.1628, 0.6669, 0.0134], ["C", 0.3341, 0.0032, 0.014], ["C", 0.1649, 0.1693, 0.013], ["C", 0.3337, 0.5014, 0.0124], ["C", 0.4992, 0.831, 0.0124], ["C", 0.4977, 0.3379, 0.0123], ["C", 0.6717, 0.668, 0.0116], ["C", 0.8299, 0.9995, 0.0128], ["C", 0.6649, 0.1671, 0.0137], ["C", 0.8305, 0.4991, 0.0127], ["C", 0.0005, 0.8364, 0.0138], ["C", 0.9989, 0.3326, 0.0137], ["Si", 0.1659, 0.6664, 0.0529], ["Si", 0.3335, 0.0007, 0.0531], ["Si", 0.1664, 0.1673, 0.0526], ["Si", 0.3335, 0.4997, 0.0524], ["Si", 0.5, 0.8327, 0.0524], ["Si", 0.4994, 0.3346, 0.0523], ["Si", 0.6679, 0.6666, 0.0521], ["Si", 0.8322, 0.9996, 0.0526], ["Si", 0.6664, 0.1666, 0.053], ["Si", 0.8325, 0.4998, 0.0527], ["Si", 0.9996, 0.8338, 0.053], ["Si", 0.9999, 0.3329, 0.053], ["C", 0.1667, 0.5, 0.0659], ["C", 0.3333, 0.8333, 0.0659], ["C", 0.1667, 1.0, 0.0659], ["C", 0.3333, 0.3333, 0.0659], ["C", 0.5, 0.6667, 0.0659], ["C", 0.5, 0.1667, 0.0659], ["C", 0.6667, 0.5, 0.0659], ["C", 0.8333, 0.8333, 0.0659], ["C", 0.6667, 1.0, 0.0659], ["C", 0.8333, 0.3333, 0.0659], ["C", 0.0, 0.6667, 0.0659], ["C", 0.0, 0.1667, 0.0659], ["Si", 0.1667, 0.5, 0.1056], ["Si", 0.3333, 0.8333, 0.1056], ["Si", 0.1667, 1.0, 0.1056], ["Si", 0.3333, 0.3333, 0.1056], ["Si", 0.5, 0.6667, 0.1056], ["Si", 0.5, 0.1667, 0.1056], ["Si", 0.6667, 0.5, 0.1056], ["Si", 0.8333, 0.8333, 0.1056], ["Si", 0.6667, 1.0, 0.1056], ["Si", 0.8333, 0.3333, 0.1056], ["Si", 0.0, 0.6667, 0.1056], ["Si", 0.0, 0.1667, 0.1056], ["C", 0.1667, 0.6667, 0.1188], ["C", 0.3333, 0.0, 0.1188], ["C", 0.1667, 0.1667, 0.1188], ["C", 0.3333, 0.5, 0.1188], ["C", 0.5, 0.8333, 0.1188], ["C", 0.5, 0.3333, 0.1188], ["C", 0.6667, 0.6667, 0.1188], ["C", 0.8333, 0.0, 0.1188], ["C", 0.6667, 0.1667, 0.1188], ["C", 0.8333, 0.5, 0.1188], ["C", 0.0, 0.8333, 0.1188], ["C", 0.0, 0.3333, 0.1188], ["Si", 0.1667, 0.6667, 0.1584], ["Si", 0.3333, 0.0, 0.1584], ["Si", 0.1667, 0.1667, 0.1584], ["Si", 0.3333, 0.5, 0.1584], ["Si", 0.5, 0.8333, 0.1584], ["Si", 0.5, 0.3333, 0.1584], ["Si", 0.6667, 0.6667, 0.1584], ["Si", 0.8333, 0.0, 0.1584], ["Si", 0.6667, 0.1667, 0.1584], ["Si", 0.8333, 0.5, 0.1584], ["Si", 0.0, 0.8333, 0.1584], ["Si", 0.0, 0.3333, 0.1584], ["C", 1.0, 0.5, 0.1715], ["C", 0.1667, 0.8333, 0.1715], ["C", 0.0, 0.0, 0.1715], ["C", 0.1667, 0.3333, 0.1715], ["C", 0.3333, 0.6667, 0.1715], ["C", 0.3333, 0.1667, 0.1715], ["C", 0.5, 0.5, 0.1715], ["C", 0.6667, 0.8333, 0.1715], ["C", 0.5, 1.0, 0.1715], ["C", 0.6667, 0.3333, 0.1715], ["C", 0.8333, 0.6667, 0.1715], ["C", 0.8333, 0.1667, 0.1715], ["Si", 1.0, 0.5, 0.2112], ["Si", 0.1667, 0.8333, 0.2112], ["Si", 0.0, 0.0, 0.2112], ["Si", 0.1667, 0.3333, 0.2112], ["Si", 0.3333, 0.6667, 0.2112], ["Si", 0.3333, 0.1667, 0.2112], ["Si", 0.5, 0.5, 0.2112], ["Si", 0.6667, 0.8333, 0.2112], ["Si", 0.5, 1.0, 0.2112], ["Si", 0.6667, 0.3333, 0.2112], ["Si", 0.8333, 0.6667, 0.2112], ["Si", 0.8333, 0.1667, 0.2112], ["C", 0.1667, 0.6667, 0.2245], ["C", 0.3333, 0.0, 0.2245], ["C", 0.1667, 0.1667, 0.2245], ["C", 0.3333, 0.5, 0.2245], ["C", 0.5, 0.8333, 0.2245], ["C", 0.5, 0.3333, 0.2245], ["C", 0.6667, 0.6667, 0.2245], ["C", 0.8333, 0.0, 0.2245], ["C", 0.6667, 0.1667, 0.2245], ["C", 0.8333, 0.5, 0.2245], ["C", 0.0, 0.8333, 0.2245], ["C", 0.0, 0.3333, 0.2245], ["H", 0.1667, 0.6667, 0.2469], ["H", 0.3333, 0.0, 0.2469], ["H", 0.1667, 0.1667, 0.2469], ["H", 0.3333, 0.5, 0.2469], ["H", 0.5, 0.8333, 0.2469], ["H", 0.5, 0.3333, 0.2469], ["H", 0.6667, 0.6667, 0.2469], ["H", 0.8333, 0.0, 0.2469], ["H", 0.6667, 0.1667, 0.2469], ["H", 0.8333, 0.5, 0.2469], ["H", 0.0, 0.8333, 0.2469], ["H", 0.0, 0.3333, 0.2469], ["O", 0.5487, 0.3542, 0.8266], ["O", 0.0032, 0.5275, 0.61], ["O", 0.6601, 0.6371, 0.8068], ["O", 0.8607, 0.8645, 0.8838], ["Si", 0.9776, 0.66, 0.6225], ["Si", 0.6457, 0.4284, 0.7446], ["O", 0.1631, 0.2053, 0.831], ["O", 0.1941, 0.646, 0.8322], ["Si", 0.8421, 0.3173, 0.679], ["O", 0.5451, 0.3167, 0.7198], ["O", 0.1836, 0.3544, 0.611], ["Si", 0.9144, 0.4007, 0.7653], ["O", 0.6169, 0.1404, 0.8197], ["Si", 0.9474, 0.3428, 0.8844], ["O", 0.8431, 0.6608, 0.6074], ["O", 0.0321, 0.6972, 0.8689], ["Si", 0.9121, 0.0899, 0.629], ["Sc", 0.1788, 0.5163, 0.6383], ["Si", 0.4965, 0.7979, 0.7222], ["Si", 0.7906, 0.8031, 0.7989], ["O", 0.0151, 0.4281, 0.6746], ["O", 0.3044, 0.6503, 0.9662], ["O", 0.6493, 0.316, 0.966], ["O", 0.1428, 0.9794, 0.874], ["O", 0.5097, 0.2834, 0.6612], ["O", 0.339, 0.662, 0.728], ["O", 0.9078, 0.4886, 0.8334], ["O", 0.1668, 0.8484, 0.9676], ["Si", 0.5873, 0.6803, 0.943], ["Sc", 0.1506, 0.578, 0.7067], ["O", 0.6886, 0.5872, 0.7334], ["O", 0.244, 0.6899, 0.6697], ["O", 0.9644, 0.3142, 0.918], ["O", 0.6686, 0.8183, 0.9641], ["O", 0.2315, 0.1774, 0.6637], ["O", 0.468, 0.9001, 0.7003], ["O", 0.8252, 0.2055, 0.7044], ["Si", 0.7238, 0.7023, 0.8858], ["O", 0.6366, 0.7934, 0.6052], ["O", 0.5853, 0.9585, 0.8868], ["O", 0.8542, 0.2655, 0.7858], ["O", 0.1539, 0.3426, 0.9645], ["O", 0.4977, 0.8043, 0.6518], ["O", 0.6084, 0.7565, 0.707], ["Si", 0.3935, 0.8455, 0.6696], ["O", 0.5898, 0.7185, 0.8731], ["Si", 0.0342, 0.7585, 0.9464], ["Sc", 0.8011, 0.1563, 0.8207], ["Sc", 0.8033, 0.3169, 0.9423], ["O", 0.7507, 0.5879, 0.8682], ["O", 0.6626, 0.322, 0.6075], ["O", 0.0981, 0.3933, 0.8152], ["O", 0.9939, 0.0158, 0.6111], ["O", 0.0437, 0.8665, 0.9207], ["Si", 0.9868, 0.7387, 0.6849], ["O", 0.637, 0.1908, 0.9166], ["O", 0.8845, 0.2214, 0.861], ["O", 0.8327, 0.1734, 0.9657], ["Si", 0.0533, 0.5207, 0.8152], ["Si", 0.5071, 0.7849, 0.8908], ["O", 0.3868, 0.9772, 0.6536], ["O", 0.0127, 0.3801, 0.7402], ["O", 0.3784, 0.9942, 0.9082], ["O", 0.497, 0.4888, 0.6088], ["Si", 0.8827, 0.5526, 0.8635], ["O", 0.7902, 0.4196, 0.7505], ["O", 0.0464, 0.1145, 0.9075], ["Si", 0.0215, 0.9658, 0.8962], ["Si", 0.6834, 0.6601, 0.7041], ["Sc", 0.2158, 0.0032, 0.6445], ["Si", 0.241, 0.5836, 0.8591], ["O", 0.3097, 0.6564, 0.6092], ["O", 0.8652, 0.1744, 0.6071], ["O", 0.3425, 0.1673, 0.6118], ["O", 0.091, 0.2351, 0.7071], ["O", 0.0357, 0.6699, 0.7096], ["O", 0.2618, 0.4216, 0.6649], ["O", 0.0024, 0.1877, 0.6548], ["Si", 0.144, 0.2546, 0.6745], ["O", 0.5561, 0.9911, 0.6095], ["O", 0.3387, 0.0706, 0.8239], ["O", 0.8006, 0.8204, 0.7645], ["O", 0.3146, 0.4901, 0.8502], ["O", 0.1137, 0.4795, 0.8804], ["O", 0.9564, 0.645, 0.6551], ["Si", 0.5038, 0.1827, 0.8325], ["O", 0.4955, 0.0002, 0.967], ["O", 0.8843, 0.0861, 0.7467], ["O", 0.4834, 0.7165, 0.9223], ["O", 0.5957, 0.8953, 0.7492], ["Sc", 0.1387, 0.013, 0.8317], ["O", 0.7642, 0.9699, 0.6433], ["Si", 0.9516, 0.2193, 0.7246], ["O", 0.0921, 0.6701, 0.9266], ["Sc", 0.4586, 0.1262, 0.9451], ["O", 0.8447, 0.7512, 0.692], ["O", 0.3313, 0.1713, 0.966], ["O", 0.524, 0.1689, 0.8666], ["Sc", 0.385, 0.3571, 0.6381], ["O", 0.9373, 0.8618, 0.816], ["O", 0.8513, 0.4259, 0.8866], ["Sc", 0.1549, 0.5225, 0.9417], ["Si", 0.2379, 0.3734, 0.8241], ["O", 0.746, 0.2151, 0.6541], ["O", 0.6879, 0.66, 0.9192], ["O", 0.8826, 0.6797, 0.9642], ["Sc", 0.572, 0.1722, 0.6356], ["O", 0.5587, 0.4015, 0.7733], ["O", 0.1283, 0.8134, 0.6114], ["O", 0.7512, 0.9492, 0.7982], ["O", 0.5101, 0.536, 0.9631], ["Sc", 0.0014, 0.1619, 0.9441], ["Si", 0.5996, 0.3769, 0.6879], ["Si", 0.6102, 0.8878, 0.6278], ["O", 0.1078, 0.8969, 0.6755], ["Sc", 0.1849, 0.8229, 0.8936], ["O", 0.589, 0.5234, 0.6829], ["Si", 0.7539, 0.9451, 0.7621], ["Si", 0.536, 0.0803, 0.8923], ["O", 0.9837, 0.4794, 0.9663], ["Si", 0.5389, 0.461, 0.8031], ["O", 0.0262, 0.5475, 0.783], ["O", 0.7662, 0.4125, 0.6879], ["O", 0.3413, 0.7265, 0.8787], ["O", 0.9938, 0.0071, 0.9665], ["O", 0.3736, 0.4337, 0.8025]]}, "definitions": "The barrier for holes is the channel's valence edge less the insulator's, and that for electrons is the insulator's conduction edge less the channel's. By our own rule, the glass's valence edge passes over one filled level for every 20 anions, which in oxides usually puts it 0.2 to 0.7 eV under the highest, and with nitrogen can put it further. Its conduction edge passes over up to as many empty levels that are spread over fewer than ten atoms.", "run_times": ["r²SCAN and HSE06 on the channel's crystal (8 atoms): 8 s on 16 vCPUs (Intel Xeon).", "melt, quench and vibrations of the glass with PET-MAD, 6 runs (114 atoms): 978 to 2,525 s each on 4 vCPUs (AMD EPYC, Intel Xeon).", "r²SCAN relaxation of the glass in the DFT code, 6 runs (114 atoms): 125 to 663 s each on 16 vCPUs (AMD EPYC, Intel Xeon).", "levels of the glass in the DFT code, once with HSE06 and twice with dielectric-dependent PBE0, 6 runs (114 atoms): 268 to 544 s each on 16 vCPUs (AMD EPYC, Intel Xeon).", "melt and quench of the insulator on the channel with PET-MAD, 10 runs (294 atoms): 718 to 2,287 s each on 16 vCPUs (AMD EPYC, Intel Xeon).", "r²SCAN relaxation of the stack in the DFT code, 10 runs (390 atoms): 190 to 456 s each on 16 vCPUs (AMD EPYC, Intel Xeon)."]}